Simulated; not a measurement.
{"formula": "MnCr2NbO8", "space_group": "Cmmm", "property": "relaxed structure and formation energy", "method": {"name": "r²SCAN+U (U = 1.7 eV on Mn and 1 eV on Cr)", "program": "dft", "known_error": "On oxides and halides with a U in our tests, it missed measured formation enthalpies by 0.03 eV per atom and volumes by 1% on average. Its competing phases and elements may have used any of our builds. Put on one zero, their energies agreed within 0.13 meV per atom in nine of ten, but about one magnetic run in fifty ended in another state."}, "notes": ["A learned potential took the relaxation's first steps, and DFT finished it. No distortion of lower symmetry was looked for, except any that an order of spins or orbitals brings, so the crystal may be unstable against one.", "The hull is built from a list of measured and predicted phases of these elements, in the same method. Most of those were relaxed by a learned potential and then loosely by DFT, which in a few left the potential's cell as it was.", "The energies of the metals with a U, and of O₂, F₂ and Cl₂, each have a shift that is fitted to measured formation enthalpies.", "A label such as O1 counts that element's sites, in the structure's order.", "The formation energy is relative to Mn's fitted energy, Cr's fitted energy, bcc Nb and O₂'s fitted energy.", "Our list of phases has no other structure of this formula, so none was compared.", "Its gap is called direct or indirect in the zone of the magnetic cell, which is twice as large as the crystal's primitive cell and folds its bands.", "In our tests on oxides, the gap in r²SCAN with a U missed measured ones by 0.5 eV on average, and was about as often too wide as too narrow.", "r²SCAN+U can choose the wrong magnetic order, or give one to a crystal that really has none."], "caution": "Some of these results are doubtful; see the notes after them.", "values": {"formation_energy_eV_per_atom": -2.319, "energy_above_hull_meV_per_atom": 37, "band_gap_eV": 0.2, "gap_is_direct": false, "least_direct_gap_eV": 0.24, "density_g_per_cm3": 5.19, "volume_Å3_per_atom": 10.14, "magnetic_order": "antiferromagnetic", "kind_of_order_is_decided_in_this_method": true, "net_moment_μB_per_formula_unit": 0.0, "dimensions_of_bonding": 3, "is_polar": false, "nearest_neighbours_Å": {"Mn–O": 1.91, "Cr–O": 1.92, "Nb–O": 1.97}, "neighbours": {"Mn": "6 O (4 at 1.91 and 2 at 1.93 Å) [MnO₆ octahedron, angles 82 to 98°]", "Cr": "6 O (2 at 1.92, 2 at 1.95 and 2 at 1.96 Å) [CrO₆ octahedron, angles 77 to 100°]", "Nb": "6 O (2 at 1.97 and 4 at 1.98 Å) [NbO₆ octahedron, angles 79 to 101°]", "O1": "2 Cr at 1.92 Å and 1 Mn at 1.93 Å", "O2": "2 Cr at 1.95 Å and 1 Nb at 1.97 Å", "O3": "1 Mn at 1.91 Å, 1 Cr at 1.96 Å and 1 Nb at 1.98 Å"}, "shortest_distances_of_other_pairs_Å": {"Cr–Cr": 2.88, "Mn–Nb": 2.96, "Mn–Cr": 3.5, "Cr–Nb": 3.54}, "lowest_mixture_of_other_formulas": [{"formula": "CrNbO4", "space_group": "C2/m", "share_of_atoms": 0.5, "formation_energy_eV_per_atom": -2.755, "structure_is_from": "Alexandria"}, {"formula": "CrO2", "space_group": "P4_2/mnm", "share_of_atoms": 0.25, "formation_energy_eV_per_atom": -2.077, "structure_is_from": "the Materials Project"}, {"formula": "MnO2", "space_group": "P4_2/mnm", "share_of_atoms": 0.25, "formation_energy_eV_per_atom": -1.836, "structure_is_from": "the Materials Project"}], "energy_above_that_mixture_meV_per_atom": 37}, "structure": {"cell": {"a": 6.383, "b": 6.437, "c": 5.92}, "sites": [["Mn", "2a", 0, 0, 0], ["Cr", "4l", 0, 0.5, 0.2429], ["Nb", "2d", 0, 0, 0.5], ["O", "4g", 0.3017, 0, 0], ["O", "4h", 0.309, 0, 0.5], ["O", "8n", 0, 0.1954, 0.2427]], "relaxed_in": "r²SCAN+U (U = 1.7 eV on Mn and 1 eV on Cr)", "before_relaxation": {"source": "a calculated one from the Alexandria database", "space_group": "Cmmm", "cell": {"a": 6.499, "b": 6.563, "c": 6.04}, "sites": [["Mn", "2a", 0, 0, 0], ["Cr", "4l", 0, 0.5, 0.2444], ["Nb", "2d", 0, 0, 0.5], ["O", "4g", 0.3013, 0, 0], ["O", "4h", 0.3088, 0, 0.5], ["O", "8n", 0, 0.1946, 0.2447]]}}, "notes_on_the_results": {"notes": ["Through its 6 O, Mn shares edges with 2 Nb, and corners with 8 Cr. Through its 6 O, Cr shares edges with 2 Cr, and corners with 4 Mn and 4 Nb. Through its 6 O, Nb shares edges with 2 Mn, and corners with 8 Cr.", "In its magnetic order, a distortion strains the crystal by up to 0.2% and shifts atoms by up to 0.04 Å, which is averaged out in the structure that is given. Before that averaging, Mn has 6 O (1 at 1.85, 4 at 1.91 and 1 at 2.00 Å); Cr has 6 O (1 at 1.89, 2 at 1.94 and 3 at 1.96 Å).", "Occupations of the d shells' natural orbitals, out of 1 for each spin, with U = 1 eV on Cr and 1.7 eV on Mn: Mn, majority 0.99 × 3, 0.48 × 2 and minority 0.32, 0.31, 0.17, 0.13, 0.10; Cr, majority 0.97, 0.96, 0.75, 0.35, 0.33 and minority 0.28, 0.26, 0.12, 0.11, 0.09.", "The electrons with a U may settle in several states, and this is the lowest that a search found in this cell."]}, "run_times": {"relaxation_and_ground_state": ["The learned potential PET-OMat, first guess at the structure, which DFT may not use (12 atoms): 9 s on 4 vCPUs (AMD EPYC).", "r²SCAN+U single point, 27 runs: from 8 s (12 atoms, 72 k-points, spin-polarised) to 33 s (12 atoms, 150 k-points, spin-polarised, light settings) on 4 vCPUs (AMD EPYC), summing to 7.8 min.", "r²SCAN+U single point, 18 runs (spin-polarised): from 9 s (24 atoms, 96 k-points, light settings) to 86 s (24 atoms, 384 k-points) on 16 vCPUs, summing to 7.0 min.", "r²SCAN+U search for the lowest filling of the orbitals, 3 runs (spin-polarised, light settings): from 14 s (12 atoms, 24 k-points) to 27 s (12 atoms, 32 k-points) on 4 vCPUs (AMD EPYC), summing to 65 s.", "r²SCAN+U relaxation, 5 runs (spin-polarised): from 12 s (12 atoms, 288 k-points, 6 steps) to 65 s (24 atoms, 144 k-points, 7 steps) on 16 vCPUs (AMD EPYC), summing to 3.2 min.", "r²SCAN+U single point with band energies, 2 runs (24 atoms, 384 k-points, spin-polarised): 42 s (bands at 38 k-points) and 70 s (bands at 157 k-points) on 16 vCPUs (AMD EPYC).", "Together these used 3.8 vCPU-hours."]}}